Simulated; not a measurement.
{"formula": "Ba2In2Sn7", "space_group": "C2/m", "property": "plasma frequency and Fermi velocity", "method": {"name": "r²SCAN", "program": "The DFT code and BoltzTraP2 26.3.1", "known_error": "In our tests on 28 metals, its plasma frequencies missed the measured ones by 13% in the median and were mostly too high, most of all in the magnets Fe and FeSn, at 1.7 and 2.6 times the measured."}, "notes": ["BoltzTraP2 interpolated the bands from 3430 irreducible k-points. The sums over the Fermi surface are at 300 K, without spin–orbit coupling. The plasma frequency is Drude's, unscreened. All electrons are taken to have one mean free path λ, which isn't calculated. Correlations that make electrons heavier are left out.", "The remaining notes are on the crystal's structure and ground state.", "r²SCAN puts grey tin, the reference for Sn, about 0.1 eV per atom too far below white tin, the metal (against the real difference in Mehl et al., arXiv:2010.07168). So a metal's formation energy can be about 0.1 eV too high for each Sn atom, as our fit to measured intermetallics also finds, with a wide scatter. That changes its energy above the hull only where elemental Sn is a competing phase."], "structure": {"cell": {"a": 10.454, "b": 11.128, "c": 6.414, "beta": 105.94}, "sites": [["Ba", "4i", 0.2094, 0, 0.131], ["In", "4g", 0, 0.2744, 0], ["Sn", "2c", 0, 0, 0.5], ["Sn", "4i", 0.4421, 0, 0.6962], ["Sn", "8j", 0.2225, 0.1786, 0.6664]], "relaxed_in": "r²SCAN", "starting_structure": "a calculated one from the Alexandria database"}, "values": {"plasma_frequency_eV": 2.62, "rms_fermi_velocity_1e5_m_per_s": 4.8, "resistivity_times_mean_free_path_1e-16_ohm_m2": 37.6, "lowest_plasma_frequency_eV": 2.24, "highest_plasma_frequency_eV": 2.99, "resistivity_times_mean_free_path_along_best_axis_1e-16_ohm_m2": 30.5, "resistivity_times_mean_free_path_along_worst_axis_1e-16_ohm_m2": 47.5}, "ground_state": {"method": "r²SCAN", "program": "dft", "energy_above_hull_meV_per_atom": 128, "magnetic_order": "none"}, "notes_on_the_results": {"notes": ["The plasma frequency is 2.99 eV at 3° from the normal to the bc plane, 2.58 at 3° from c and 2.24 along b, with a root mean square of 2.62. On their own k-mesh, these sums have 0.37 states per eV and atom at the Fermi level.", "The resistivity times λ is 30.5 × 10⁻¹⁶ Ω m² at 6° from the normal to the bc plane, 38.7 at 6° from c and 47.5 along b, with a harmonic mean of 37.6."]}, "run_times": {"this_property": ["r²SCAN single point with band energies, 10 runs (11 atoms, 120 k-points): from 9 s (bands at 72 k-points) to 92 s (bands at 1,715 k-points) on 16 vCPUs (AMD EPYC), summing to 6.3 min.", "BoltzTraP2, band interpolation and Boltzmann transport, 4 runs (11 atoms, 5 bands): from 2 s (72 irreducible k-points) to 8 s (1,256 irreducible k-points) on 4 vCPUs (AMD EPYC), summing to 17 s.", "BoltzTraP2, band interpolation and Boltzmann transport (11 atoms, 5 bands, 3,430 irreducible k-points): 28 s on 32 vCPUs (Intel Xeon).", "Together these used 2.0 vCPU-hours."]}}